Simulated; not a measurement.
{"formula": "VP2O7", "space_group": "C2/c", "property": "band gap", "method": {"name": "HSE06, without phonons or spin–orbit coupling", "program": "dft", "known_error": "In our tests on seven magnetic oxides of Ti or V, HSE06's gap was 0.9 to 2.2 eV wider than the measured one."}, "notes": ["Excitations within a partly filled d shell can absorb light far below this gap.", "Coordinates of k are in the reciprocal axes of the conventional cell.", "The remaining notes are on the crystal's structure and ground state.", "A real form can lie above another if it is made at high pressure or temperature. DFT can also misrank two forms, as r²SCAN puts rutile above anatase, and hcp Co above bcc.", "r²SCAN+U can choose the wrong magnetic order, or give one to a crystal that really has none.", "A U can give moments to a compound with one d electron that really has none, as it does the metal SrVO₃, and VO₂, whose ions really pair."], "caution": "The crystal's structure or ground state is in some doubt; see the notes after the results.", "values": {"band_gap_eV": 4.28, "gap_type": "direct", "valence_top_at": "zone-boundary point k = (1, 0, −0.5)", "conduction_bottom_at": "zone-boundary point k = (1, 0, −0.5)", "least_direct_gap_eV": 4.28, "sizes_of_the_largest_moments_within_atomic_spheres_μB": {"V": 0.72, "O": 0.12}}, "structure": {"cell": {"a": 15.099, "b": 4.168, "c": 9.561, "beta": 126.42}, "sites": [["V", "4e", 0, 0.2549, 0.25], ["P", "8f", 0.1707, 0.0047, 0.1514], ["O", "4e", 0, 0.6366, 0.25], ["O", "8f", 0.0884, 0.1685, 0.1635], ["O", "8f", 0.1339, 0.1552, 0.4857], ["O", "8f", 0.2362, 0.2463, 0.8073]], "relaxed_in": "r²SCAN+U (U = 1 eV on V)", "starting_structure": "a measured one from the Crystallography Open Database"}, "ground_state": {"method": "r²SCAN+U", "program": "dft", "energy_above_hull_meV_per_atom": 20, "band_gap_eV": 2.59, "magnetic_order": "antiferromagnetic", "kind_of_order_is_decided_in_this_method": false}, "notes_on_the_results": {"notes": ["The remaining notes are on the crystal's structure and ground state.", "The crystal lies 20 meV per atom above another structure of this formula, one from Alexandria in space group P-1.", "The magnetic order is undecided, since the lowest states are too close to rank with confidence.", "The gap depends on the order: in r²SCAN+U and on the same k-points, another state, with a net moment of 1.0 μB per formula unit, has a gap that is 0.15 eV narrower."]}, "run_times": {"this_property": ["HSE06 single point with band energies (20 atoms, 36 k-points, bands at 2 k-points, spin-polarised): 71 s on 16 vCPUs (AMD EPYC)."]}}